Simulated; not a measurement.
{"formula": "Hf2Ni3Al5", "space_group": "Cmc2_1", "property": "relaxed structure and formation energy", "method": {"name": "r²SCAN", "program": "dft", "known_error": "On alloys and other crystals with few anions or none in our tests, it missed measured formation enthalpies by 0.05 eV per atom and volumes by 1.5% on average. Its competing phases and elements may have used any of our builds. Put on one zero, their energies agreed within 0.13 meV per atom in nine of ten, but about one magnetic run in fifty ended in another state."}, "notes": ["A learned potential took the relaxation's first steps, and DFT finished it. No distortion of lower symmetry was looked for, except any that an order of spins or orbitals brings, so the crystal may be unstable against one.", "The values with spin–orbit coupling rest on a further run, with no atom moved. All the others leave it out.", "The hull is built from a list of measured and predicted phases of these elements, in the same method. Most of those were relaxed by a learned potential and then loosely by DFT, which in a few left the potential's cell as it was.", "In our tests the cohesive energies of 22 transition metals missed by 0.4 eV per atom on average, and a compound carries its elements' errors in proportion.", "The states at the Fermi level are averaged over about 0.1 eV.", "A label such as Hf1 counts that element's sites, in the structure's order.", "The formation energy is relative to hcp Hf, ferromagnetic fcc Ni and fcc Al.", "Our list of phases has no other structure of this formula, so none was compared."], "structure": {"cell": {"a": 3.982, "b": 23.62, "c": 6.316}, "sites": [["Hf", "4a", 0, 0.0217, 0], ["Hf", "4a", 0, 0.3271, 0.043], ["Ni", "4a", 0, 0.1084, 0.7481], ["Ni", "4a", 0, 0.2737, 0.5552], ["Ni", "4a", 0, 0.4532, 0.7774], ["Al", "4a", 0, 0.0975, 0.3638], ["Al", "4a", 0, 0.2076, 0.8459], ["Al", "4a", 0, 0.2127, 0.2562], ["Al", "4a", 0, 0.3753, 0.5157], ["Al", "4a", 0, 0.4466, 0.1673]], "relaxed_in": "r²SCAN", "before_relaxation": {"source": "a calculated one from the Alexandria database", "space_group": "Cmc2_1", "cell": {"a": 4.017, "b": 23.758, "c": 6.356}, "sites": [["Hf", "4a", 0, 0.0217, 0], ["Hf", "4a", 0, 0.3273, 0.0458], ["Ni", "4a", 0, 0.1085, 0.749], ["Ni", "4a", 0, 0.274, 0.5581], ["Ni", "4a", 0, 0.4533, 0.7784], ["Al", "4a", 0, 0.0978, 0.3631], ["Al", "4a", 0, 0.2076, 0.8481], ["Al", "4a", 0, 0.2125, 0.2592], ["Al", "4a", 0, 0.3757, 0.5165], ["Al", "4a", 0, 0.4468, 0.1683]]}}, "values": {"formation_energy_eV_per_atom": -0.607, "energy_above_hull_meV_per_atom": 53, "cohesive_energy_eV_per_atom": 5.07, "band_gap_eV": 0.0, "states_at_fermi_level_per_eV_per_atom": 0.37, "unenhanced_sommerfeld_coefficient_mJ_per_K2_per_mol_of_atoms": 0.88, "density_g_per_cm3": 7.47, "volume_Å3_per_atom": 14.85, "magnetic_order": "none", "formation_energy_with_spin_orbit_eV_per_atom": -0.606, "band_gap_with_spin_orbit_eV": 0.0, "states_at_fermi_level_with_spin_orbit_per_eV_per_atom": 0.37, "dimensions_of_bonding": 3, "is_polar": true, "nearest_neighbours_Å": {"Ni–Al": 2.37, "Hf–Ni": 2.59}, "neighbours": {"Hf1": "5 Ni (1 at 2.59, 2 at 2.72 and 2 at 2.93 Å), 8 Al at 2.87 to 3.15 Å and 2 Hf at 3.32 Å", "Hf2": "7 Ni at 2.82 to 3.47 Å and 11 Al at 2.85 to 3.52 Å", "Ni1": "6 Al at 2.42 to 2.64 Å and 3 Hf (1 at 2.59 and 2 at 2.82 Å)", "Ni2": "7 Al at 2.37 to 2.43 Å and 2 Hf at 3.10 Å", "Ni3": "5 Al (2 at 2.39 and 3 at 2.47 Å) and 4 Hf (2 at 2.72 and 2 at 2.93 Å)", "Al1": "3 Ni (2 at 2.39 and 1 at 2.44 Å), 5 Al (1 at 2.81, 2 at 2.95 and 2 at 3.04 Å) and 4 Hf (2 at 2.90, 1 at 2.91 and 1 at 2.94 Å)", "Al2": "4 Ni (1 at 2.41, 1 at 2.42 and 2 at 2.43 Å), 5 Al (1 at 2.59, 2 at 2.80 and 2 at 2.99 Å) and 3 Hf (2 at 2.88 and 1 at 3.09 Å)", "Al3": "3 Ni (1 at 2.37 and 2 at 2.38 Å), 4 Al (1 at 2.59, 2 at 2.80 and 1 at 2.81 Å) and 3 Hf (2 at 2.85 and 1 at 3.02 Å)", "Al4": "4 Ni (1 at 2.41, 1 at 2.47 and 2 at 2.64 Å), 7 Al at 2.77 to 3.25 Å and 4 Hf (2 at 3.15, 1 at 3.19 and 1 at 3.52 Å)", "Al5": "4 Ni (2 at 2.43 and 2 at 2.47 Å), 3 Al (1 at 2.77 and 2 at 2.95 Å) and 5 Hf (2 at 2.87, 1 at 2.93 and 2 at 2.99 Å)"}, "shortest_distances_of_other_pairs_Å": {"Ni–Ni": 3.85}, "lowest_mixture_of_other_formulas": [{"formula": "Hf6Ni7Al16", "space_group": "Fm-3m", "share_of_atoms": 0.644, "formation_energy_eV_per_atom": -0.652, "structure_is_by_analogy": true}, {"formula": "HfNiAl", "space_group": "P-62m", "share_of_atoms": 0.2, "formation_energy_eV_per_atom": -0.674, "structure_is_from": "the Materials Project"}, {"formula": "NiAl", "space_group": "Pm-3m", "share_of_atoms": 0.156, "formation_energy_eV_per_atom": -0.676, "structure_is_from": "the Materials Project"}], "energy_above_that_mixture_meV_per_atom": 53}, "notes_on_the_results": {"notes": ["The relaxed crystal is itself among the listed phases, one from Alexandria.", "No lower state came from starting with parallel or opposed spins."]}, "run_times": {"relaxation_and_ground_state": ["The learned potential PET-OMat, first guess at the structure, which DFT may not use (20 atoms): 9 s on 4 vCPUs (Intel Xeon).", "r²SCAN single point, 11 runs: from 22 s (20 atoms, 36 k-points, spin-polarised) to 3.5 min (40 atoms, 60 k-points, spin-polarised, light settings) on 4 vCPUs, summing to 13 min.", "r²SCAN single point (40 atoms, 96 k-points, spin-polarised, light settings): 2.5 min on 16 vCPUs (AMD EPYC).", "r²SCAN relaxation (20 atoms, 120 k-points, 5 steps): 45 s on 4 vCPUs (AMD EPYC 9R45).", "r²SCAN single point with band energies (20 atoms, 160 k-points, bands at 186 k-points): 2.0 min on 4 vCPUs (AMD EPYC).", "r²SCAN single point with density of states (20 atoms, 100 k-points, 800-point k-mesh for the density of states): 4 s on one H100 GPU.", "r²SCAN+SOC single point with density of states (20 atoms, 100 k-points, 800-point k-mesh for the density of states): 7 s on one H100 GPU.", "Together these used 1.7 vCPU-hours and 11 s of an H100."]}}